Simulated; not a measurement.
{"formula": "MgZn2Mn3O8", "space_group": "P1", "property": "relaxed structure and formation energy", "method": {"name": "r²SCAN+U (U = 1.7 eV on Mn)", "program": "dft", "known_error": "On oxides and halides with a U in our tests, it missed measured formation enthalpies by 0.03 eV per atom and volumes by 1% on average. Its competing phases and elements may have used any of our builds. Put on one zero, their energies agreed within 0.13 meV per atom in nine of ten, but about one magnetic run in fifty ended in another state."}, "notes": ["A learned potential took the relaxation's first steps, and DFT finished it. No distortion of lower symmetry was looked for, except any that an order of spins or orbitals brings, so the crystal may be unstable against one.", "The hull is built from a list of measured and predicted phases of these elements, in the same method. Most of those were relaxed by a learned potential and then loosely by DFT, which in a few left the potential's cell as it was.", "The energies of the metals with a U, and of O₂, F₂ and Cl₂, each have a shift that is fitted to measured formation enthalpies.", "A label such as Zn1 counts that element's sites, in the structure's order.", "The formation energy is relative to hcp Mg, hcp Zn, Mn's fitted energy and O₂'s fitted energy.", "The relaxed crystal is itself among the listed phases, one from the Materials Project.", "Its gap is called direct or indirect in the zone of the magnetic cell, which is twice as large as the crystal's primitive cell and folds its bands.", "In our tests on oxides, the gap in r²SCAN with a U missed measured ones by 0.5 eV on average, and was about as often too wide as too narrow.", "r²SCAN+U can choose the wrong magnetic order, or give one to a crystal that really has none."], "caution": "Some of these results are doubtful; see the notes after them.", "structure": {"cell": {"a": 5.072, "b": 5.503, "c": 5.897, "alpha": 63.13, "beta": 86.19, "gamma": 82.53}, "sites": [["Mg", "1a", 0, 0, 0], ["Zn", "1a", 0.4717, 0.2199, 0.6491], ["Zn", "1a", 0.5259, 0.7994, 0.3534], ["Mn", "1a", -0.0033, 0.7381, 0.718], ["Mn", "1a", 0.0041, 0.2722, 0.2707], ["Mn", "1a", 0.503, 0.5066, 0.0112], ["O", "1a", 0.133, 0.1105, 0.6086], ["O", "1a", 0.1679, 0.6066, 0.1221], ["O", "1a", 0.3014, 0.1216, 0.1416], ["O", "1a", 0.3533, 0.5757, 0.682], ["O", "1a", 0.6642, 0.4407, 0.3306], ["O", "1a", 0.7008, 0.8926, 0.8517], ["O", "1a", 0.8544, 0.3875, 0.9319], ["O", "1a", 0.861, 0.9374, 0.3553]], "relaxed_in": "r²SCAN+U (U = 1.7 eV on Mn)", "before_relaxation": {"source": "a calculated one from the Materials Project", "space_group": "P1", "cell": {"a": 5.171, "b": 5.595, "c": 6.01, "alpha": 62.98, "beta": 85.93, "gamma": 82.39}, "sites": [["Mg", "1a", 0, 0, 0], ["Zn", "1a", 0.4721, 0.2166, 0.6486], ["Zn", "1a", 0.5292, 0.8007, 0.3544], ["Mn", "1a", 0.0006, 0.737, 0.7195], ["Mn", "1a", 0.0041, 0.2722, 0.2711], ["Mn", "1a", 0.503, 0.5045, 0.0105], ["O", "1a", 0.1325, 0.1095, 0.6113], ["O", "1a", 0.1656, 0.6094, 0.1153], ["O", "1a", 0.3042, 0.1223, 0.141], ["O", "1a", 0.3575, 0.5733, 0.6823], ["O", "1a", 0.6603, 0.441, 0.3292], ["O", "1a", 0.7012, 0.8914, 0.8526], ["O", "1a", 0.855, 0.3857, 0.932], ["O", "1a", 0.8661, 0.9327, 0.3567]]}}, "values": {"formation_energy_eV_per_atom": -1.993, "energy_above_hull_meV_per_atom": 98, "band_gap_eV": 1.09, "gap_is_direct": false, "least_direct_gap_eV": 1.21, "density_g_per_cm3": 5.11, "volume_Å3_per_atom": 10.4, "magnetic_order": "antiferromagnetic", "kind_of_order_is_decided_in_this_method": true, "net_moment_μB_per_formula_unit": 0.0, "dimensions_of_bonding": 3, "is_polar": true, "nearest_neighbours_Å": {"Mn–O": 1.89, "Zn–O": 1.91, "Mg–O": 2.03}, "neighbours": {"Mg": "6 O at 2.03 to 2.19 Å [MgO₆ octahedron, angles 77 to 104°]", "Zn1 and Zn2": "4 O at 1.91 to 2.07 Å [ZnO₄, with angles of 88 to 133°]", "Mn1": "6 O (5 at 1.93 to 2.05 and 1 at 2.35 Å) [MnO₆ octahedron, uneven bonds, angles 76 to 115°]", "Mn2": "6 O at 1.90 to 1.97 Å [MnO₆ octahedron, angles 84 to 101°]", "Mn3": "6 O (4 at 1.89 to 1.99 and 2 at 2.24 to 2.26 Å) [MnO₆ octahedron, uneven bonds, angles 78 to 104°]", "O1 and O8": "2 Mn at 1.90 to 2.05 Å, 1 Zn at 1.95 to 1.96 Å and 1 Mg at 2.05 to 2.19 Å", "O2": "3 Mn (1 at 1.89, 1 at 1.92 and 1 at 2.35 Å) and 1 Mg at 2.03 Å", "O3 and O6": "2 Mn (1 at 1.91 to 1.93 and 1 at 2.24 to 2.26 Å), 1 Zn at 1.91 to 1.93 Å and 1 Mg at 2.07 to 2.10 Å", "O4 and O5": "2 Mn at 1.94 to 1.99 Å and 2 Zn at 1.98 to 2.07 Å", "O7": "3 Mn (1 at 1.92 and 2 at 1.97 Å) and 1 Mg at 2.03 Å"}, "shortest_distances_of_other_pairs_Å": {"Mg–Mn": 2.64, "Mn–Mn": 2.89, "Zn–Zn": 2.9, "Mg–Zn": 3.05, "Zn–Mn": 3.11}, "lowest_mixture_of_other_formulas": [{"formula": "ZnMn2O4", "space_group": "I4_1/amd", "share_of_atoms": 0.5, "formation_energy_eV_per_atom": -1.969, "structure_is_from": "the Materials Project"}, {"formula": "MgZnMnO4", "space_group": "Imma", "share_of_atoms": 0.5, "formation_energy_eV_per_atom": -2.214, "structure_is_by_analogy": true}], "energy_above_that_mixture_meV_per_atom": 98}, "notes_on_the_results": {"notes": ["Through its 6 O, Mg shares faces with 2 Mn, and corners with 4 Zn and 8 Mn. Through its 4 O, each Zn shares an edge with 1 Zn, and corners with 2 Mg and 8 Mn. Through their 6 O, Mn1 and Mn2 each share a face with 1 Mg, edges with 4 Mn, and corners with 2 Mg and 5 Zn. Through its 6 O, Mn3 shares edges with 4 Mn, and corners with 4 Mg and 6 Zn.", "Learned potentials relaxed some other structures of this formula and put them higher, and DFT didn't calculate them, so one may still be lower. The nearest are in space groups C2/m and Cm, and are estimated to lie about 40 and 65 meV per atom higher.", "Occupations of the d shells' natural orbitals, out of 1 for each spin, with U = 1.7 eV on Mn: Mn1, majority 1.00 × 2, 0.99 × 2, 0.47 and minority 0.23, 0.15, 0.08 × 2, 0.06; Mn2, majority 0.99 × 3, 0.50 × 2 and minority 0.32, 0.31, 0.13, 0.12, 0.11; Mn3, majority 1.00, 0.99 × 2, 0.98, 0.46 and minority 0.25, 0.15, 0.09, 0.06 × 2.", "The electrons with a U may settle in several states, and this is the lowest that a search found in this cell."]}, "run_times": {"relaxation_and_ground_state": ["The learned potential PET-OMat, first guess at the structure, which DFT may not use (14 atoms): 8 s on 4 vCPUs (Intel Xeon).", "r²SCAN+U single point, 2 runs (14 atoms, 64 k-points, spin-polarised): 27 to 33 s each on 4 vCPUs (AMD EPYC).", "r²SCAN+U single point, 44 runs (spin-polarised): from 11 s (28 atoms, 24 k-points, light settings) to 57 s (28 atoms, 168 k-points) on 16 vCPUs (AMD EPYC), summing to 17 min.", "r²SCAN+U search for the lowest filling of the orbitals, 2 runs (spin-polarised, light settings): 25 s (28 atoms, 12 k-points) and 36 s (14 atoms, 3×3×3 k-mesh) on 4 vCPUs (AMD EPYC).", "r²SCAN+U relaxation, 2 runs (spin-polarised): 33 s (28 atoms, 32 k-points, 7 steps) and 62 s (14 atoms, 140 k-points, 10 steps) on 16 vCPUs (AMD EPYC).", "r²SCAN+U single point with band energies, 3 runs (28 atoms, 168 k-points, spin-polarised): from 48 s (bands at 15 k-points) to 1.7 min (bands at 136 k-points) on 16 vCPUs (AMD EPYC), summing to 3.6 min.", "Together these used 6.1 vCPU-hours."]}}